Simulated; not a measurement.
{"formula": "CaMo2Si2C", "space_group": "P4/mmm", "property": "plasma frequency and Fermi velocity", "method": {"name": "r²SCAN", "program": "The DFT code and BoltzTraP2 26.3.1", "known_error": "In our tests on 28 metals, its plasma frequencies missed the measured ones by 13% in the median and were mostly too high, most of all in the magnets Fe and FeSn, at 1.7 and 2.6 times the measured."}, "notes": ["BoltzTraP2 interpolated the bands from 510 irreducible k-points. The sums over the Fermi surface are at 300 K, without spin–orbit coupling. The plasma frequency is Drude's, unscreened. All electrons are taken to have one mean free path λ, which isn't calculated. Correlations that make electrons heavier are left out."], "values": {"plasma_frequency_eV": 3.65, "rms_fermi_velocity_1e5_m_per_s": 4.39, "resistivity_times_mean_free_path_1e-16_ohm_m2": 17.4, "lowest_plasma_frequency_eV": 2.63, "highest_plasma_frequency_eV": 4.06, "resistivity_times_mean_free_path_along_best_axis_1e-16_ohm_m2": 13.8, "resistivity_times_mean_free_path_along_worst_axis_1e-16_ohm_m2": 36.9}, "structure": {"cell": {"a": 4.189, "c": 5.427}, "sites": [["Ca", "1a", 0, 0, 0], ["Mo", "2e", 0, 0.5, 0.5], ["Si", "2h", 0.5, 0.5, 0.2209], ["C", "1b", 0, 0, 0.5]], "relaxed_in": "r²SCAN", "starting_structure": "a calculated one from the Alexandria database"}, "ground_state": {"method": "r²SCAN", "program": "dft", "energy_above_hull_meV_per_atom": 69, "magnetic_order": "none"}, "notes_on_the_results": {"notes": ["The plasma frequency is 4.06 eV in the ab plane and 2.63 along c, with a root mean square of 3.65. On their own k-mesh, these sums have 0.42 states per eV and atom at the Fermi level.", "The resistivity times λ is 13.8 × 10⁻¹⁶ Ω m² in the ab plane and 36.9 along c, with a harmonic mean of 17.4."]}, "run_times": {"this_property": ["r²SCAN single point with band energies, 4 runs (6 atoms, 490 k-points): from 8 s (bands at 90 k-points) to 16 s (bands at 320 k-points) on 4 vCPUs (AMD EPYC), summing to 45 s.", "r²SCAN single point with band energies (6 atoms, 490 k-points, bands at 510 k-points): 5 s on 16 vCPUs (AMD EPYC).", "BoltzTraP2, band interpolation and Boltzmann transport, 3 runs (6 atoms, 6 bands): from 4 s (90 irreducible k-points) to 5 s (510 irreducible k-points) on 4 vCPUs (AMD EPYC), summing to 13 s.", "Together these used 5.2 vCPU-minutes."]}}